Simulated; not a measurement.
{"series": "Permittivity and gap: anatase TiO₂ with 7 M for Ti in 8 formula units, with its cations in a quasi-random order, stress-free", "what_changes": "M", "about": "These values are gathered from the members' own records, and the series may have further members that aren't given here. A pair of members is compared in the methods that have both. The methods disagree on it if two put it in opposite orders, each by more than any stated margin, and it's otherwise too close to tell if one is within that margin. Signs are counted likewise. A percentage is null where the mean size is within the margin. Agreement between methods doesn't show that they're right.", "quantities": [{"quantity": "1000 over the mean static permittivity", "methods_and_checks": ["DFT in VASP at 0 K, in small ordered cells, from structures that the learned potential PET-MAD proposed. Each functional has its own relaxations. A ferroelectric cell's permittivity is that of one frozen domain. So a dopant or strain that makes it more polar can lower it here, and yet raise it at room temperature, by bringing the Curie point nearer. No such permittivity has a check against measurements. Of the checks against measurements that bear on such cells, r²SCAN+rVV10 passed 1 and missed 3, as the members' records say. It missed the check of changes with doping and alloying. A doped cell is one arrangement in one shape of cell, either of which can decide the sign of a change."], "members": [{"member": "Ge", "r²SCAN+rVV10": 82.5, "PBEsol": 76.2, "LDA": 82.4}, {"member": "Sn", "r²SCAN+rVV10": 89.5, "PBEsol": 84.4, "LDA": 89.7}], "agreement": {"margin": 0.7, "all methods": {"on_each_member's_sign": {"agree": 2, "disagree": 0}, "on_each_pair's_order": {"agree": 1, "disagree": 0}}, "PBEsol against r²SCAN+rVV10": {"on_each_member's_sign": {"agree": 2, "disagree": 0}, "on_each_pair's_order": {"agree": 1, "disagree": 0}, "mean_difference": -5.7, "mean_absolute_difference_as_percent_of_the_mean_size": 6.6, "mean_absolute_difference_in_changes_between_members_as_percent_of_their_mean_size": 17.1}, "LDA against r²SCAN+rVV10": {"on_each_member's_sign": {"agree": 2, "disagree": 0}, "on_each_pair's_order": {"agree": 1, "disagree": 0}, "mean_difference": 0.05, "mean_absolute_difference_as_percent_of_the_mean_size": 0.2, "mean_absolute_difference_in_changes_between_members_as_percent_of_their_mean_size": 4.3}}}, {"quantity": "the permittivity between fields of ±1 MV/cm along the most polarisable axis", "methods_and_checks": ["DFT in VASP at 0 K, in small ordered cells, from structures that the learned potential PET-MAD proposed. Each functional has its own relaxations. Of the checks against measurements that bear on such cells, r²SCAN+rVV10 passed none and missed 1, as the members' records say. A doped cell is one arrangement in one shape of cell, either of which can decide the sign of a change."], "members": [{"member": "Ge", "r²SCAN+rVV10": 13.6, "PBEsol": 14.9, "LDA": 13.5}, {"member": "Sn", "r²SCAN+rVV10": 12.1, "PBEsol": 12.9, "LDA": 12.0}], "agreement": {"margin": 0.4, "all methods": {"on_each_member's_sign": {"agree": 2, "disagree": 0}, "on_each_pair's_order": {"agree": 1, "disagree": 0}}, "PBEsol against r²SCAN+rVV10": {"on_each_member's_sign": {"agree": 2, "disagree": 0}, "on_each_pair's_order": {"agree": 1, "disagree": 0}, "mean_difference": 1.05, "mean_absolute_difference_as_percent_of_the_mean_size": 8.2, "mean_absolute_difference_in_changes_between_members_as_percent_of_their_mean_size": 33.3}, "LDA against r²SCAN+rVV10": {"on_each_member's_sign": {"agree": 2, "disagree": 0}, "on_each_pair's_order": {"agree": 1, "disagree": 0}, "mean_difference": -0.1, "mean_absolute_difference_as_percent_of_the_mean_size": 0.8, "mean_absolute_difference_in_changes_between_members_as_percent_of_their_mean_size": 0.0}}}, {"quantity": "the gap, in eV", "methods_and_checks": ["DFT in VASP at 0 K, in small ordered cells, from structures that the learned potential PET-MAD proposed. Each functional has its own relaxations, but for the hybrids and any G₀W₀, which are on the r²SCAN+rVV10 structures. Of the checks against measurements that bear on such cells, HSE06 passed 1 and missed none, as the members' records say. A doped cell is one arrangement in one shape of cell, either of which can decide the sign of a change."], "members": [{"member": "Ge", "r²SCAN+rVV10": 3.52, "PBEsol": 2.73, "LDA": 3.01, "HSE06": 4.82, "dielectric-dependent hybrid": 5.39}, {"member": "Sn", "r²SCAN+rVV10": 2.62, "PBEsol": 1.87, "LDA": 2.08, "HSE06": 3.73, "dielectric-dependent hybrid": 4.26}], "agreement": {"margin": 0.02, "all methods": {"on_each_member's_sign": {"agree": 2, "disagree": 0}, "on_each_pair's_order": {"agree": 1, "disagree": 0}}, "PBEsol against r²SCAN+rVV10": {"on_each_member's_sign": {"agree": 2, "disagree": 0}, "on_each_pair's_order": {"agree": 1, "disagree": 0}, "mean_difference": -0.77, "mean_absolute_difference_as_percent_of_the_mean_size": 25.1, "mean_absolute_difference_in_changes_between_members_as_percent_of_their_mean_size": 4.4}, "LDA against r²SCAN+rVV10": {"on_each_member's_sign": {"agree": 2, "disagree": 0}, "on_each_pair's_order": {"agree": 1, "disagree": 0}, "mean_difference": -0.525, "mean_absolute_difference_as_percent_of_the_mean_size": 17.1, "mean_absolute_difference_in_changes_between_members_as_percent_of_their_mean_size": 3.3}, "HSE06 against r²SCAN+rVV10": {"on_each_member's_sign": {"agree": 2, "disagree": 0}, "on_each_pair's_order": {"agree": 1, "disagree": 0}, "mean_difference": 1.21, "mean_absolute_difference_as_percent_of_the_mean_size": 39.3, "mean_absolute_difference_in_changes_between_members_as_percent_of_their_mean_size": 21.1}, "dielectric-dependent hybrid against r²SCAN+rVV10": {"on_each_member's_sign": {"agree": 2, "disagree": 0}, "on_each_pair's_order": {"agree": 1, "disagree": 0}, "mean_difference": 1.75, "mean_absolute_difference_as_percent_of_the_mean_size": 57.2, "mean_absolute_difference_in_changes_between_members_as_percent_of_their_mean_size": 25.6}}}]}